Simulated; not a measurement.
{"fragment": "CH3NC(CH3)NCH", "formula": "C4H7N2", "face": "Rh(111)", "about": "Part of a network of reactions for the thermal atomic layer deposition of Rh on itself. The slab was cut from the crystal at rev-vdW-DF2's lattice (a = 3.811 Å), and is 6.6 Å thick, with its lowest 50% of atoms held. In rev-vdW-DF2's tests of this slab with Cl, CO and an adatom, a finer k-mesh than the energies' moved an energy of adsorption by up to 0.01 eV (0.6%), a wider cell (where the site was the same) by 0.04 eV (2.1%), and more held layers by 0.06 eV (3.0%), where the percentages are of those energies' mean size. The clean slab has no moment in rev-vdW-DF2, but r²SCAN+rVV10 has a magnetic state that is 3 meV an atom lower, which isn't used.", "method": "Plane-wave PAW DFT. rev-vdW-DF2 made the structures and vibrations, from starts that learned potentials proposed, and r²SCAN+rVV10, optB88-vdW and RPBE are single points on those structures. optB88-vdW is close kin to rev-vdW-DF2, so their agreement shows little, and RPBE has no dispersion, so it binds large fragments too weakly. A star marks what is adsorbed. Each fragment is alone in its cell on a clean face, where a film that grows is crowded and rough. Energies are electronic, with no zero-point energy unless they say so. The slab is Rh64, with its lowest 32 atoms held, in a cell of 1.01 nm² by 25 Å, with a dipole correction. Its k-mesh is 2×2 shifted for structures and 3×3 shifted for energies, which are extrapolated from a Gaussian smearing of 0.2 eV. Each energy had a search for lower electronic states. rev-vdW-DF2's also tested for a magnet, and the other methods have spin only where it found one. Free molecules and solids were relaxed in rev-vdW-DF2 too, in cells and meshes of their own, and each method has one cutoff for them and the slab. Atoms count as bonded within 1.22 times the sum of their covalent radii plus 0.1 Å, and hollows of different stacking aren't told apart. Wavenumbers are with the slab held still, so by the reduced mass the stretch of a bond to one of its atoms is too low, by up to about half where that atom is much the lighter.", "search": "The learned potential PET-MAD relaxed 112 starts, which were made by docking it at random sites. It then tried 96 changes to the lowest. Another learned potential relaxed 144 more starts. DFT relaxed 5 of the proposed structures.", "known_errors": ["Against 9 binding energies of H, O and small molecules on Ru, Rh and Ir, derived from measurements, the mean absolute error was 0.33 eV (29% of the mean size) in rev-vdW-DF2, 0.49 (43%) in r²SCAN+rVV10, 0.33 (29%) in optB88-vdW and 0.29 (25%) in RPBE. In rev-vdW-DF2, all of them were too strong. RPBE's error is mostly that of NH₃ and two alkanes, which it binds too weakly or not at all. In rev-vdW-DF2, 7 differences between them of over 0.2 eV (0.61 on average) were 25% off, and 100% had the right sign. So rev-vdW-DF2 missed our pass mark (0.2 eV and 25%, with differences under 50% off and 85% right in sign). Trends between faces are barely tested. No measured case had a halogen, a precursor or a large ligand, or was on Mo or a compound.", "A random 75 early fragments were searched again, about three times as hard and from another seed. In rev-vdW-DF2 that found a state over 0.1 eV lower (3% of a mean formation energy) in 6 of them, by at most 0.8 eV. The larger ones among them had had about 50 to 65 starts on PET-MAD, where later ones have 112."], "first_starts_that_became_something_else_on_PET-MAD": {"cyclo[C(CH3)N(CH3)CHN]*": 1}, "formation_energy_eV": {"reaction": "4 CH4(g) + 2 NH3(g) → CH3NC(CH3)NCH* + 7.5 H2(g)", "rev-vdW-DF2": 3.59, "r²SCAN+rVV10": 4.0, "optB88-vdW": 3.56, "RPBE": 5.82, "range": "2.26 eV, 53% of their mean size (0.44 eV without RPBE)", "signs": "agree"}, "in_rev-vdW-DF2": {"bonded": "C to 2 Rh; N to 2 Rh; N to 1 Rh", "bonds_to_the_slab_Å": {"C1–Rh(s)": [1.98, 2.15], "N3–Rh(s)": [2.08, 2.16], "N9–Rh(s)": [2.06]}, "own_bonds_Å": {"C1–N3": 1.37, "N3–C4": 1.39, "C4–C5": 1.5, "C4–N9": 1.3, "N9–C10": 1.45}, "bader_charge_e": -0.34, "bader_charges_e": {"C1": 0.23, "N3": -1.1, "C4": 1.0, "C5": 0.03, "N9": -1.08, "C10": 0.33}, "work_function_eV": {"clean": 5.43, "with_it": 3.88}, "d_band_centre_of_the_bonded_atoms_when_clean_eV": -1.77, "largest_move_of_a_slab_atom_Å": 0.13, "wavenumbers_cm-1": "55 79 105 112 143 209 233 274 291 330 352 519 523 574 643 731 802 947 999 1056 1081 1114 1153 1197 1287 1353 1377 1406 1417 1431 1444 1553 2912 2951 2962 2984 3006 3009 3052", "poses_and_their_eV_above_it_on_the_structures_mesh": [["C to 2 Rh; N to 2 Rh; N to 1 Rh", 0.0], ["C to 2 Rh; N to 1 Rh (×2)", 0.28], ["C to 2 Rh; N to 1 Rh; C to 1 Rh; N to 2 Rh", 0.55], ["C to 1 Rh (×2); N to 2 Rh", 0.62]], "structure_Å": "C1 0.00 0.00 1.64; H2 0.00 -0.65 2.53; N3 0.73 1.17 1.67; C4 1.63 1.61 2.63; C5 1.33 1.36 4.08; H6 2.09 0.71 4.54; H7 0.35 0.88 4.19; H8 1.31 2.31 4.64; N9 2.67 2.23 2.17; C10 3.68 2.81 3.04; H11 3.42 2.72 4.11; H12 3.82 3.87 2.78; H13 4.64 2.30 2.86; Rh(s) -1.25 -0.08 0.11; Rh(s) 1.48 -0.10 0.09; Rh(s) 0.12 2.30 0.04; Rh(s) 2.88 2.32 0.12"}, "doubts": ["Some of these results are doubtful; see the notes after them."], "notes_on_the_results": {"doubts": ["In DFT 1 of its 5 starts didn't stay whole, and the lowest of those became CH3NC(CH3)NC* + H*, so this minimum may be a high and short-lived one, whose energy is no guide to how strongly the face binds it."]}, "run_times": ["a search for a fragment's poses with the learned potential PET-MAD (77 atoms): 987 s on 16 vCPUs (Intel Xeon).", "relaxations with a learned potential, and not DFT (77 atoms): 21 s on one shared H100.", "rev-vdW-DF2 relaxation of a slab, 6 runs (64 to 77 atoms): 27 to 844 s each on 16 vCPUs (AMD EPYC, Intel Xeon).", "rev-vdW-DF2 single point on a slab, with a search for lower electronic states, 3 runs (64 to 77 atoms): 18 to 468 s each on 16 vCPUs (AMD EPYC, Intel Xeon).", "r²SCAN+rVV10 single point on a slab, with a search for lower electronic states, 2 runs (64 to 77 atoms): 101 to 227 s each on 16 vCPUs (AMD EPYC, Intel Xeon).", "optB88-vdW single point on a slab, with a search for lower electronic states, 2 runs (64 to 77 atoms): 40 to 117 s each on 16 vCPUs (AMD EPYC, Intel Xeon).", "RPBE single point on a slab, with a search for lower electronic states, 2 runs (64 to 77 atoms): 29 to 91 s each on 16 vCPUs (AMD EPYC).", "rev-vdW-DF2 force constants of an adsorbate by finite differences in the DFT code, 3 runs (77 atoms): 347 to 443 s each on 16 vCPUs (AMD EPYC)."]}